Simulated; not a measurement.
{"formula": "LiBa3Tc2O9", "space_group": "P-3m1", "property": "electric field gradients and quadrupole couplings", "method": {"name": "r²SCAN", "program": "dft", "known_error": "In our tests on 74 crystals, none a known magnet or with a U, 83 quadrupole couplings lay typically 10% from the measured ones, but small ones can be far off, and in four salts with nearly degenerate d orbitals Fe's Mössbauer splittings were mostly 1.6 to 3 times too large."}, "notes": ["The gradients are for atoms at rest. Vzz is the tensor's principal value of largest size. A coupling is the size of eQVzz/h, for the isotope's tabulated quadrupole moment Q (Stone, IAEA, INDC(NDS)-0833, 2021). A site's number counts its element's sites in the structure's order.", "The remaining notes are on the crystal's structure and ground state.", "Without a U, r²SCAN can turn an insulating oxide or halide with moments into a metal.", "r²SCAN can give a metal moments that are too large, or that the real one lacks, and can choose the wrong order."], "caution": "Some of these results are doubtful; see the notes after them.", "structure": {"cell": {"a": 5.704, "c": 7.028}, "sites": [["Li", "1a", 0, 0, 0], ["Ba", "1b", 0, 0, 0.5], ["Ba", "2d", "1/3", "2/3", 0.159], ["Tc", "2d", "1/3", "2/3", 0.6702], ["O", "3f", 0.5, 0, 0.5], ["O", "6i", 0.1764, 0.8236, 0.8171]], "relaxed_in": "r²SCAN", "starting_structure": "a calculated one from the Alexandria database"}, "values": {"sites": {"Li": {"Vzz_1e21_V_per_m2": -0.03}, "Ba1": {"Vzz_1e21_V_per_m2": 1.87, "asymmetry": 0.83, "isotope": "137Ba", "quadrupole_coupling_size_MHz": 10.7, "highest_NQR_line_MHz": 5.93}, "Ba2": {"Vzz_1e21_V_per_m2": 1.59, "asymmetry": 0.15, "isotope": "137Ba", "quadrupole_coupling_size_MHz": 9.05, "highest_NQR_line_MHz": 4.54}, "Tc": {"Vzz_1e21_V_per_m2": -1.19, "asymmetry": 0.45, "isotope": "99Tc", "quadrupole_coupling_size_MHz": 3.71, "highest_NQR_line_MHz": 0.608}, "O1": {"Vzz_1e21_V_per_m2": 5.6, "asymmetry": 0.05, "isotope": "17O", "quadrupole_coupling_size_MHz": 3.47, "highest_NQR_line_MHz": 1.04}, "O2": {"Vzz_1e21_V_per_m2": 3.94, "asymmetry": 0.06, "isotope": "17O", "quadrupole_coupling_size_MHz": 2.44, "highest_NQR_line_MHz": 0.732}}}, "ground_state": {"method": "r²SCAN", "program": "dft", "energy_above_hull_meV_per_atom": 0, "magnetic_order": "antiferromagnetic", "kind_of_order_is_decided_in_this_method": false}, "notes_on_the_results": {"notes": ["At Ba1, Ba2, Tc, O1 and O2, a coarser mesh of k-points may change the gradient by up to a quarter, or by 0.04 × 10²¹ V/m² where it is small.", "At Li the asymmetry comes out as 0.17, with Vzz at 51° to its shortest bond (to O), and 7Li's coupling and highest NQR line as 0.025 and 0.013 MHz. Only Vzz is given as a value, and it shows only that the gradient is near zero, since in a metal so small a one may be mostly the k-mesh's noise.", "The gradients are those of the magnetic state, whose order, uneven filling of the orbitals or slight distortion can give a site a gradient or an asymmetry that the structure's symmetry forbids. Where it makes a site's atoms differ, the largest is given. Vzz runs from +4.34 to +5.60 at O1 and from +3.37 to +3.94 at O2. An NQR line leaves out the hyperfine field of that order, which would split it.", "Where the asymmetry is near 1, Vzz's sign and axis say little.", "The remaining notes are on the crystal's structure and ground state.", "The magnetic order is undecided, since the states that were compared may fill their orbitals differently.", "In its magnetic order, a distortion strains the crystal by up to 0.6% and shifts atoms by up to 0.01 Å, which is averaged out in the structure that is given."]}, "run_times": {"this_property": ["r²SCAN single point with electric field gradients, 2 runs (30 atoms, spin-polarised): 39 s (144 k-points) and 3.2 min (280 k-points) on 16 vCPUs."]}}